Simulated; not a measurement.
{"formula": "CaBi2O5", "space_group": "Cmcm", "property": "Seebeck coefficient against doping and temperature", "of": {"carriers": "electrons"}, "method": {"name": "Boltzmann equation at a constant relaxation time, on HSE06's bands with spin–orbit coupling, as our own script fitted them to its levels and r²SCAN's", "program": "The DFT code and BoltzTraP2 26.3.1", "known_error": "In our tests on five undoped semimetals at 300 K, it had the wrong sign in two, and missed the measured coefficients by 8 to 79 μV/K, while it gave another, Fe₂VAl, a false gap of about 1 eV. In later tests with the DFT code on ScAs and WSi₂, whose bands overlap by over 1 eV, it had the right signs, and missed their small coefficients by up to 7 μV/K. Our only test on a doped crystal whose bands overlap by over 0.1 eV in r²SCAN was Cu₃SbSe₄, which is really a semiconductor, and there it missed measured coefficients by up to 370 μV/K. Our checks add no k-points between the lines that a note describes, so a value can occasionally be off by several times what they show, above all where many bands cross near an edge, as in a supercell."}, "notes": ["Each mass is that of one parabolic band with as many electrons and the same conductivity or Seebeck coefficient. Those are of the electrons alone, and count the undoped crystal's own among them.", "While one sign of carrier conducts, the coefficient depends on how the relaxation time changes with energy, and not on its length. The second set of values has scattering in proportion to the density of states, which in doped crystals missed measurements by more, nearly always falling short, and sometimes had the wrong sign. Among undoped semimetals it had the measured sign in CoSi, NbP, NbAs, TaAs and ScAs, but on r²SCAN's bands not in Fe₂VAl.", "Doping only moves the Fermi level in the static crystal's bands, which is crude at 10²¹ per cm³. Phonon drag and polarons are left out, and whether the crystal can be so doped or so heated isn't calculated."], "caution": "Some of these results are doubtful; see the notes after them.", "values": {"net_doping_per_cm3": [1e+18, 1e+19, 1e+20, 1e+21], "seebeck_coefficient_microvolt_per_K": {"300 K": [-1, -1, -1, 0], "600 K": [-3, -3, -3, -1], "900 K": [-5, -5, -4, -1]}, "seebeck_coefficient_with_scattering_by_density_of_states_microvolt_per_K": {"300 K": [6, 6, 6, 6], "600 K": [6, 6, 6, 8], "900 K": [5, 5, 5, 7]}, "seebeck_coefficient_by_axis_microvolt_per_K": {"a": {"300 K": [-1, -1, -1, -1], "600 K": [-3, -3, -3, -2], "900 K": [-5, -5, -5, -2]}, "b": {"300 K": [null, null, null, null], "600 K": [null, null, null, null], "900 K": [18, 18, null, null]}, "c": {"300 K": [-3, -3, -2, 4], "600 K": [-5, -5, -4, 6], "900 K": [-7, -7, -5, 5]}}, "conductivity_over_relaxation_time_1e18_per_ohm_m_s": {"300 K": [220, 220, 220, 220], "600 K": [220, 220, 220, 220], "900 K": [220, 220, 220, 220]}, "conductivity_over_relaxation_time_by_axis_1e18_per_ohm_m_s": {"a": {"300 K": [550, 550, 550, 550], "600 K": [540, 540, 540, 550], "900 K": [540, 540, 540, 550]}, "b": {"300 K": [null, null, null, null], "600 K": [null, null, null, null], "900 K": [11, 11, null, null]}, "c": {"300 K": [110, 110, 110, 110], "600 K": [110, 110, 110, 110], "900 K": [100, 100, 100, 100]}}, "undoped_seebeck_coefficient_microvolt_per_K": {"300 K": -1, "600 K": -3, "900 K": -5}, "undoped_seebeck_coefficient_with_scattering_by_density_of_states_microvolt_per_K": {"300 K": 6, "600 K": 6, "900 K": 5}, "undoped_seebeck_coefficient_by_axis_microvolt_per_K": {"a": {"300 K": -1, "600 K": -3, "900 K": -5}, "b": {"300 K": null, "600 K": null, "900 K": 18}, "c": {"300 K": -3, "600 K": -5, "900 K": -7}}, "undoped_conductivity_over_relaxation_time_1e18_per_ohm_m_s": {"300 K": 220, "600 K": 220, "900 K": 220}, "undoped_conductivity_over_relaxation_time_by_axis_1e18_per_ohm_m_s": {"a": {"300 K": 550, "600 K": 540, "900 K": 540}, "b": {"300 K": null, "600 K": null, "900 K": 11}, "c": {"300 K": 110, "600 K": 110, "900 K": 100}}, "undoped_carriers_of_each_sign_per_cm3": {"300 K": 4.3e+21, "600 K": 4.3e+21, "900 K": 4.3e+21}, "fermi_level_above_the_conduction_band_bottom_eV": {"300 K": [0.82, 0.82, 0.83, 0.9], "600 K": [0.82, 0.82, 0.82, 0.9], "900 K": [0.81, 0.81, 0.82, 0.89]}, "conductivity_mass_in_electron_masses": {"300 K": [1.5, 1.5, 1.5, 1.6], "600 K": [1.5, 1.5, 1.6, 1.6], "900 K": [1.6, 1.6, 1.6, 1.7]}, "seebeck_mass_in_electron_masses": {"300 K": [0.86, 0.86, 0.84, 0.66], "600 K": [0.84, 0.84, 0.83, 0.68], "900 K": [0.82, 0.82, 0.81, 0.69]}, "highest_power_factor_over_relaxation_time_1e10_W_per_m_K2_s": {"300 K": null, "600 K": null, "900 K": 0.51}, "doping_at_that_power_factor_per_cm3": {"300 K": null, "600 K": null, "900 K": 1e+17}, "seebeck_coefficient_at_that_power_factor_microvolt_per_K": {"300 K": null, "600 K": null, "900 K": -5}, "overlap_of_these_bands_eV": 1.83}, "structure": {"cell": {"a": 4.268, "b": 11.043, "c": 11.552}, "sites": [["Ca", "4c", 0, 0.194, 0.25], ["Bi", "8f", 0, 0.1346, 0.5679], ["O", "4c", 0, 0.7906, 0.25], ["O", "8f", 0, 0.0527, 0.1064], ["O", "8f", 0, 0.316, 0.0679]], "relaxed_in": "r²SCAN", "starting_structure": "a calculated one from the Alexandria database"}, "ground_state": {"method": "r²SCAN", "program": "dft", "energy_above_hull_meV_per_atom": 84, "magnetic_order": "none"}, "notes_on_the_results": {"notes": ["The bands are r²SCAN's, corrected by a fit to HSE06's own levels at 41 k-points. Near the edges the fit misses a point that is left out of it by about 5 meV, on average.", "The bands have an overlap of 1.83 eV, against an overlap of 1.42 eV in r²SCAN with spin–orbit coupling. A narrow gap or an overlap can change much with the method, and these results with it.", "Within 0.3 eV of their bottom, the conduction bands have minima at Γ (one valley).", "The sums count the calculated bands' states within 1.2 eV of the band edges, with BoltzTraP2's limit on the Fermi function's argument (fd._FD_XMAX) set to 60. For the second set, our script finds the mean squared velocity at each energy in bins of 0.005 meV, on up to eight randomly shifted k-meshes.", "BoltzTraP2 interpolated the bands from 3,588 k-points that symmetry leaves distinct, and misses further points in and around the overlap by about 2 meV. The crystal's lattice planes lie up to 11.6 Å apart, so each k-point near a band edge was put on a line of 12 across the zone, at right angles to those planes. As a check, the sums were repeated with lines of half as many, and with a Fourier series that is smoother from one line to the next, and on a coarser mesh of the interpolated bands, each time with other random shifts. That changes the given tables of Seebeck coefficients and conductivities by 1% or less, with a coefficient's size taken as at least 86 μV/K and at most 500. Any that it changes by over 5%, or doesn't give, is null, as is an axis's coefficient wherever its conductivity is. So is any mass or power factor that rests on one, or itself changes by over 10%, or whose best doping isn't settled. The values along an axis are null wherever it conducts under 2% as well as the best, since the fit's errors of a few meV can exceed the bands' own dispersion along it.", "If the real crystal has a gap, even HSE06 may leave it too narrow or closed, since the structure was relaxed without one, which can move the bonds that set it.", "The undoped crystal's own electrons and holes change the coefficient by 10 μV/K or more up to 10²¹ per cm³ at 300 K, up to 10²¹ at 600 K and up to 10²¹ at 900 K, and the second set's often at heavier doping and lower temperature too. Those values hang on the overlap, and on giving electrons and holes the same relaxation time.", "The undoped values hang on the overlap, and the coefficient above all on the assumption that electrons and holes have the same relaxation time. At 300, 600 and 900 K the two sets disagree even in its sign, so the bands alone don't settle it.", "The values without an axis are for grains of all orientations side by side. It can conduct under 5% as well along b as it does at best, so the coefficient there is of little use, and a few carriers of the other sign can set it.", "The highest power factor is sought among the dopings of 10¹⁷ to 10²¹ per cm³ that give the coefficient the carriers' own sign, and leave the Fermi level within 0.5 eV of the overlap. At 900 K it is still rising at one of those limits. At 900 K its coefficient is under 100 μV/K in size, so the carriers' own conduction of heat would leave a poor thermoelectric.", "The remaining notes are on the crystal's structure and ground state.", "Another structure of this formula, one from the Materials Project in space group Pbca, lies 76 meV per atom below the crystal.", "By the formula's charges, its Bi has a partly filled s shell, so in the real crystal those ions may split into two valences and open a gap. In our tests BaBiO₃, SrBiO₃ and BiO₂ were metals with one Bi site, but had gaps in lower forms with two."]}, "run_times": {"this_property": ["r²SCAN+SOC single point with band energies, 13 runs (16 atoms, 192 k-points): from 27 s (bands at 11 k-points) to 86 s (bands at 83 k-points) on 16 vCPUs, summing to 11 min.", "Gaussian-process model of a hybrid's correction to the bands, 3 runs: 1 to 2 s each on 4 vCPUs (Intel Xeon), summing to 4 s.", "HSE06+SOC single point with band energies, 3 runs (16 atoms, 24 k-points, light settings): from 60 s to 74 s (both of those: bands at 9 k-points) on 32 vCPUs (AMD EPYC), summing to 3.3 min.", "r²SCAN+SOC single point with band energies, 26 runs (16 atoms, 192 k-points): from 55 s to 4.8 min (both of those: bands at 110 k-points) on 16 vCPUs (Intel Xeon), summing to 63 min.", "BoltzTraP2, band interpolation and Boltzmann transport, 2 runs (16 atoms, 6 bands, 3,588 irreducible k-points): 2.4 to 2.6 min each on 16 vCPUs.", "BoltzTraP2, band interpolation and Boltzmann transport, 2 runs (16 atoms, 6 bands): 75 s (3,588 irreducible k-points) and 81 s (2,552 irreducible k-points) on 4 vCPUs (AMD EPYC).", "BoltzTraP2, band interpolation and search for valleys (16 atoms, 6 bands, 744 irreducible k-points): 18 s on 4 vCPUs (AMD EPYC).", "Together these used 23 vCPU-hours."]}}